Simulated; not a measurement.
{"step": "Hf(NH)Cl2* + H* → Hf(NH)Cl* + HCl*", "face": "HfN(100)", "about": "Part of a network of reactions for the thermal atomic layer deposition of HfN on itself. The slab was cut from the crystal at rev-vdW-DF2's lattice (a = 4.529 Å), and is 6.9 Å thick, with its lowest 50% of atoms held and Hf and N outermost. In rev-vdW-DF2 it had the lowest surface energy of 6 endings with the film's own formula, of 6 low-index faces that aren't polar, each in its smallest cell. In rev-vdW-DF2's tests of this slab with Cl, CO and an adatom, a finer k-mesh than the energies' moved an energy of adsorption by up to 0.02 eV (1.1%), a wider cell (where the site was the same) by 0.01 eV (0.6%), and more held layers by 0.07 eV (3.0%), where the percentages are of those energies' mean size. Its low work function can bring the program's warning of density in the vacuum, but 7.5 Å more vacuum moved the energies of NH₃, NH₂ and Br by at most 0.001 eV (0.1% of their binding). Vibrations are taken on a rigid slab, so by the reduced mass the stretch of a bond to one of its N, other than H's, can be a quarter or more too low.", "method": "Plane-wave PAW DFT in our DFT code. rev-vdW-DF2 made the structures and vibrations, from starts that learned potentials proposed, and r²SCAN+rVV10, optB88-vdW and RPBE are single points on those structures. optB88-vdW is close kin to rev-vdW-DF2, so their agreement shows little, and RPBE has no dispersion, so it binds large fragments too weakly. A star marks what is adsorbed. Each fragment is alone in its cell on a clean face, where a film that grows is crowded and rough. Energies are electronic, with no zero-point energy unless they say so. The slab is Hf40N40, with its lowest 40 atoms held, in a cell of 1.03 nm² by 25 Å, with a dipole correction. Its k-mesh is 2×2 shifted for structures and 3×3 for energies, which are extrapolated from a Gaussian smearing of 0.2 eV. Each energy had a search for lower electronic states. rev-vdW-DF2's also tested for a magnet, and the other methods have spin only where it found one. Wavenumbers are with the slab held still, so by the reduced mass the stretch of a bond to one of its atoms is too low, by up to about half where that atom is much the lighter. Reactants and products are each at their lowest found, and apart, from runs that aren't among those timed here. Atoms count as bonded within 1.22 times the sum of their covalent radii plus 0.1 Å, and hollows of different stacking aren't told apart.", "search": "The learned potential PET-MAD began 36 scans and 80 guesses with the bonds half made, and refined the lowest, which it also tried at 24 other places. Another learned potential climbed from 32 copies of the lowest tops. DFT tried 1 of the lowest paths, and a lower one may exist. Moves between sites and conformers are taken to be faster than the step. One calculator jumped between all these structures, which is the likely cause of any warning on its trajectory's energy.", "known_errors": ["Against 15 barriers of small molecules on Ru, Rh, Ir and NiAl, derived from measurements (three are those of functionals that match molecular beams, one of them RPBE), the mean absolute error was 0.41 eV (46% of the mean size) in rev-vdW-DF2, 0.50 (55%) in r²SCAN+rVV10, 0.35 (39%) in optB88-vdW and 0.16 (18%) in RPBE. On average rev-vdW-DF2 put the 7 from the gas 0.56 eV (77%) too low, the 5 splittings on the surface 0.29 eV (31%) too low and the 3 recombinations 0.28 eV (22%) too high. In rev-vdW-DF2, 29 differences between them of over 0.2 eV (0.87 on average) were 58% off, and 86% had the right sign. So rev-vdW-DF2 missed our pass mark (0.2 eV and 25%, with differences under 50% off and 85% right in sign). RPBE met it. Trends between faces are barely tested. No measured case had a halogen, a precursor or a large ligand, or was on Mo or a silicide.", "In all 26 whole reactions that were checked against tabulated enthalpies (of metal halides, carbonyls and RuO₄), all four methods put the way from the gaseous precursor to the film too far uphill, by a mean 1.6 to 1.9 eV a molecule (47% to 57% of the mean size). Their spread doesn't show this error, and how it's shared among the steps is unknown.", "A random 162 steps were searched again on PET-MAD alone, about three times as hard and from another seed. In rev-vdW-DF2 its top was over 0.1 eV lower (about 14% of a typical barrier) in 24, and that much higher in 11. Only 10 of the lower ones were converged saddles that lead to the products, and those were at most 0.5 eV lower.", "As a test of the program alone, VASP made r²SCAN+rVV10 single points on the same structures for 1099 steps of smaller fragments without spin. Its barriers differed from our DFT code's by a mean 0.004 eV (0.6% of their mean size), and by at most 0.03."], "outcome": "On the lowest proposed path DFT couldn't converge this step's saddle, so the barrier is only an estimate, which may be too high or too low. The top is no stationary point: DFT relaxed it with its reacting coordinates held where PET-MAD's path was highest, and with springs on any other bond within the adsorbate that was about to part. ", "in_rev-vdW-DF2": {"apart": {"Hf(NH)Cl2*": "Hf to 4 Hf and 1 N; Cl to 1 Hf (×2); N to 1 Hf", "H*": "H to 1 Hf", "Hf(NH)Cl*": "Hf to 4 Hf and 1 N; Cl to 1 Hf; N to 1 Hf"}, "at_the_top": {"bonds_to_the_slab_Å": {"Hf1–N(s)": [2.3], "Hf1–Hf(s)": [3.03, 3.04, 3.31, 3.32], "Cl2–Hf(s)": [2.76], "N4–Hf(s)": [2.33, 2.4]}, "own_bonds_Å": {"Hf1–Cl3": 2.38, "Hf1–N4": 2.02, "N4–H5": 1.03, "Cl2–H6": 1.35}, "bader_charge_e": -0.78, "bader_charges_e": {"Hf1": 1.22, "Cl2": -0.4, "Cl3": -0.7, "N4": -1.5, "H5": 0.33, "H6": 0.27}, "work_function_eV": {"clean": 2.87, "with_it": 3.94}, "d_band_centre_of_the_bonded_atoms_when_clean_eV": 1.44, "largest_move_of_a_slab_atom_Å": 0.21, "wavenumbers_cm-1": "207i 36 55 77 94 98 121 132 140 198 331 368 406 608 693 737 1973 3384", "structure_Å": "Hf1 0.00 0.00 2.17; Cl2 3.40 2.68 2.64; Cl3 1.10 0.37 4.25; N4 -1.91 -0.57 1.84; H5 -2.65 -0.82 2.50; H6 2.21 2.04 2.59; Hf(s) 0.61 1.96 -0.06; Hf(s) 1.67 -1.22 -0.06; Hf(s) -2.41 0.83 0.05; Hf(s) -1.44 -2.10 0.05; N(s) -0.31 -0.10 -0.10; Hf(s) 3.66 2.90 -0.10"}}, "notes": ["HCl* has no energy, as it relaxed to Cl* + H*."], "notes_on_the_results": {"doubts": ["The minimum just before the top, with the reactants side by side, lies 1.06 eV below them apart, so the barrier from there is that much higher."]}, "run_times": ["a search for a fragment's poses with the learned potential PET-MAD (85 atoms): 356 s on 16 vCPUs (AMD EPYC).", "a search for a step's saddles with the learned potential PET-MAD (86 atoms): 4,304 s on 16 vCPUs (Intel Xeon).", "rev-vdW-DF2 search for a saddle and its ends in our DFT code, with the learned potential PET-MAD choosing the steps (86 atoms): 12,070 s on 16 vCPUs (Intel Xeon).", "rev-vdW-DF2 relaxation of a slab in our DFT code (80 atoms): 41 s on 16 vCPUs (AMD EPYC).", "rev-vdW-DF2 single point on a slab in our DFT code, with a search for lower electronic states, 3 runs (80 to 86 atoms): 50 to 676 s each on 16 vCPUs (AMD EPYC, Intel Xeon).", "r²SCAN+rVV10 single point on a slab in our DFT code, with a search for lower electronic states, 2 runs (80 to 86 atoms): 185 to 488 s each on 16 vCPUs (AMD EPYC, Intel Xeon).", "optB88-vdW single point on a slab in our DFT code, with a search for lower electronic states, 2 runs (80 to 86 atoms): 68 to 266 s each on 16 vCPUs (AMD EPYC, Intel Xeon).", "RPBE single point on a slab in our DFT code, with a search for lower electronic states, 2 runs (80 to 86 atoms): 60 to 164 s each on 16 vCPUs (AMD EPYC, Intel Xeon).", "searches for saddles and their ends with a learned potential, and not DFT (86 atoms): 38 s on one shared H100.", "rev-vdW-DF2 force constants of an adsorbate by finite differences in our DFT code (86 atoms): 789 s on 16 vCPUs (Intel Xeon)."]}